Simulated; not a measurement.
{"formula": "Tl2Ca(SeO3)2", "space_group": "C2/m", "property": "Bader charges", "method": {"name": "r²SCAN+rVV10, with Bader's analysis of the density", "program": "our DFT code", "known_error": "In our tests on over 100 crystals, our DFT code's and VASP's mean charges of an element differed by 0.01 e in the median, and by about 0.3 e at most, in perchlorates, where our DFT code's match a calculation with all the electrons."}, "notes": ["A Bader charge is not an oxidation state: in a salt it's usually smaller, and in an alloy it also counts how the atoms share the space.", "Our own script averages the atoms' charges, and gives any maximum of the density on a bond between two like atoms of a non-metal or metalloid to those atoms.", "The values leave out spin–orbit coupling.", "The remaining notes are on the crystal's structure and ground state.", "The gap in r²SCAN+rVV10 is typically 20 to 30% too narrow, by our tests.", "With spin–orbit coupling a gap in r²SCAN+rVV10 is usually too narrow, so it needn't be nearer the real one than the gap without."], "caution": "The crystal's structure or ground state is in some doubt; see the notes after the results.", "values": {"mean_charges_e": {"Tl": 0.76, "Ca": 1.66, "Se": 1.98, "O": -1.19}, "mean_basin_volumes_Å3": {"Tl": 28.1, "Ca": 12.0, "Se": 14.9, "O": 15.5}}, "structure": {"cell": {"a": 9.477, "b": 6.048, "c": 7.103, "beta": 110.21}, "sites": [["Tl", "4i", 0.2195, 0, 0.6612], ["Ca", "2a", 0, 0, 0], ["Se", "4i", 0.4093, 0, 0.2559], ["O", "4i", 0.2569, 0, 0.0442], ["O", "8j", -0.016, 0.2819, 0.7671]], "relaxed_in": "r²SCAN+rVV10", "starting_structure": "a calculated one from the Alexandria database"}, "ground_state": {"method": "r²SCAN+rVV10", "program": "our DFT code", "energy_above_hull_meV_per_atom": 38, "magnetic_order": "none"}, "notes_on_the_results": {"notes": ["The remaining notes are on the crystal's structure and ground state.", "The crystal's relaxation moved far from the starting structure."]}, "run_times": {"this_property": ["Our DFT code, r²SCAN+rVV10 single point with Bader charges (11 atoms, 192 k-points): 8 s on 16 vCPUs (Intel Xeon)."]}}